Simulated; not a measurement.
{"formula": "Pd5AgZn6", "space_group": "Cmmm", "property": "optical response and colour of a metal", "method": {"name": "r²SCAN", "program": "dft", "known_error": "In our tests on 21 metals, its reflectance near 633 nm missed the measured one by 4 percentage points in the median, but by 19 to 28 in copper, TiN and AuAl₂, and in an earlier test by 38 in VN."}, "notes": ["The spectrum is that of independent particles, without local fields or spin–orbit coupling. The free electrons' damping isn't calculated, but taken as 0.1 eV. The transitions between bands are smeared by 0.1 eV, and their lifetimes, which would smooth peaks and dips, are left out.", "A reflectance is a flat surface's at normal incidence, and the colour is that of its mirror reflection in daylight. They and ε are means over polarisations. The film is free-standing and has that mean ε, and the sunlight is AM1.5G. The sphere is far smaller than the wavelength, and a value for a range is a mean over photon energy.", "The lowest plasmon is taken as the first energy at which ε₁ rises through zero with an ε₂ under 2, or under 5 if that zero is sharp."], "caution": "The crystal's structure or ground state is in some doubt; see the notes after the results.", "values": {"unscreened_plasma_energy_of_free_electrons_eV": 7.27, "least_unscreened_plasma_energy_over_polarisations_eV": 6.23, "polarisation_of_plasmon_and_onset": "along c", "lowest_plasmon_eV": null, "interband_onset_eV": null, "reflectance_percent": {"450 nm": 45, "550 nm": 57, "633 nm": 68, "650 nm": 70}, "permittivity_at_633_nm": {"ε1": -8.7, "ε2": 8.1}, "interband_ε2": {"0.5 eV": 27, "0.75 eV": 18, "1 eV": 15, "1.25 eV": 12, "1.5 eV": 9.1, "2 eV": 7.3, "3 eV": 7.7, "5 eV": 6.4}, "plasmonic_quality_−ε1/ε2_at_633_nm": 1.1, "colour_CIELAB": {"L*": 81, "a*": 4, "b*": 13, "C*": 14}, "sunlight_absorbed_by_an_opaque_piece_percent": 30, "daylight_through_a_10_nm_film_percent": 44, "width_of_hyperbolic_range_eV": 0.0, "absorption_of_a_small_sphere_in_water_um2_per_um3": {"400 to 700 nm": 28, "700 to 1350 nm": 4.2}, "mean_interband_ε2_from_800_to_2500_nm": 15}, "structure": {"cell": {"a": 4.033, "b": 12.103, "c": 6.973}, "sites": [["Pd", "2a", 0, 0, 0], ["Pd", "4i", 0, 0.334, 0], ["Pd", "4j", 0, 0.3351, 0.5], ["Ag", "2d", 0, 0, 0.5], ["Zn", "4l", 0, 0.5, 0.2417], ["Zn", "8n", 0, 0.1699, 0.2464]], "relaxed_in": "r²SCAN", "starting_structure": "a calculated one from the Alexandria database"}, "ground_state": {"method": "r²SCAN", "program": "dft", "energy_above_hull_meV_per_atom": 17, "magnetic_order": "none"}, "notes_on_the_results": {"notes": ["The free electrons' plasma energy is 7.27 eV (6.3 along a, 6.2 along b and 8.9 along c). The plasmon is given for light polarised along c, where the crystal conducts best. That polarisation's ε₁ first rises through zero at 10.29 eV, but with an ε₂ of 2.3 that is too damped to count as a plasmon. With such a loss a zero counts only if its width is under a fifth of its energy, and this one's width is more than that energy. That polarisation has no plasmon up to 24 eV.", "For light polarised along c, the ε₂ of the transitions between bands is already over 1 at 0.3 eV, the lowest energy that is looked at, so no onset is given.", "At 633 nm, by axis, ε is −6.1 + 11i along a, −6.0 + 10i along b and −14 + 3.6i along c. Depending on the polarisation, it reflects 58% along a, 58% along b and 89% along c, a contrast of 31 points.", "The absorption of a small sphere of it in water has no strong, clear peak between 0.5 and 5 eV, but rises to 73 μm² per μm³ by 5 eV. The sphere's plasmon needs ε₁ near −3.5 and a small ε₂.", "From 3.26 eV to 4.59 eV, ε₁ is negative for one polarisation and positive for another, and that is the widest of several such stretches. But to count as hyperbolic it has to be larger in size than ε₂ in both, and no such range is 0.05 eV wide. Within that stretch it comes nearest at 4.40 eV, where ε is 1.6 + 7.8i along a, 1.7 + 7.8i along b and −2.2 + 7.0i along c.", "The remaining notes are on the crystal's structure and ground state.", "The crystal's relaxation moved far from the starting structure."]}, "run_times": {"this_property": ["r²SCAN single point with independent-particle optics (12 atoms, 384 k-points, 171 bands, k·p interpolation between the k-points): 4.0 min on 4 vCPUs (AMD EPYC)."]}}